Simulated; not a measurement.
{"formula": "Mg2SeS", "space_group": "R-3m", "property": "lattice thermal conductivity", "of": {"temperature_K": 600}, "method": {"name": "the phonons' Boltzmann equation with three-phonon, four-phonon and isotope scattering, and wave-like tunnelling between branches, on forces from r²SCAN", "program": "The DFT code, phono3py 4.13 and FourPhonon 1.3, with our own scripts for the force constants", "known_error": "In our test of r²SCAN near 300 K on 7 crystals with such strongly damped phonons, it was typically a factor of 1.4 from the measured value, and mostly too low."}, "notes": ["Se and S are ordered here on sites with like surroundings, over which a real sample may mix them at random. The conductivity is the ordered model's. Scattering by disorder is left out, so the disordered alloy's may be several times lower, above all where it mixes unlike masses.", "The conductivity is a mean over directions, for the perfect lattice as it is at 0 K, whether or not that survives to this temperature.", "The force constants were fitted to the forces in 108 randomly displaced supercells, with Born charges found by perturbation theory with r²SCAN.", "The strongest bonds set the cubic forces' share, which says little of a loosely held atom.", "The carriers' medians are weighted by the heat that each mode carries, and that of the free path needn't be the product of the other two. These medians follow whichever modes still carry the heat, so more scattering can raise them.", "Branches are counted from the lowest at each wavevector.", "The phonons' mesh has 3,249 wavevectors, and a listed mode's share of the heat is that of all its equivalent wavevectors together. The modes nearest Γ also stand for the longer waves that the mesh misses, so their shares, and those of the lowest frequencies, depend on the mesh. The four-phonon rates are sampled at random, so the lifetime and share of a mode that is scattered mostly that way can be far off.", "Tunnelling between branches is in the conductivity, and is left out of the shares of the heat and of the medians.", "The grains' walls are taken to scatter every phonon. The values by axis within one grain have the bulk crystal's tunnelling.", "Wavevectors q are in the reciprocal axes of the conventional cell.", "The remaining notes are on the crystal's structure and ground state.", "The gap in r²SCAN is typically 20 to 30% too narrow, by our tests."], "caution": "Some of these results are doubtful; see the notes after them.", "values": {"conductivity_W_per_m_K": 2.7, "conductivity_by_axis_W_per_m_K": {"a": 2.7, "b": 2.7, "c": 2.7}, "isotopically_pure_conductivity_W_per_m_K": 2.7, "conductivity_in_100_nm_grains_W_per_m_K": 2.2, "conductivity_by_axis_within_one_100_nm_grain_W_per_m_K": {"a": 2.3, "b": 2.3, "c": 2.1}, "frequency_below_which_heat_is_carried_in_100_nm_grains_cm-1": {"50%": 98, "90%": 239}, "percent_of_heat_by_the_lowest_three_branches_in_100_nm_grains": 71, "lattice_thermal_diffusivity_mm2_per_s": 1.3, "isochoric_heat_capacity_MJ_per_m3_K": 2.13, "heat_carriers": {"median_free_path_nm": 7.4, "median_speed_km_per_s": 3.2, "median_lifetime_ps": 2.5, "percent_of_heat_capacity_that_carries_half_the_heat": 1.9}, "frequency_below_which_heat_is_carried_cm-1": {"50%": 85, "90%": 222}, "percent_of_heat_by_frequency_cm-1": {"0 to 50": 25, "50 to 100": 34, "100 to 150": 19, "150 to 200": 10, "200 to 250": 4, "250 to 300": 5, "over 300": 3}, "percent_of_heat_by_branch": {"1": 16, "2": 34, "3": 26, "4": 5, "5": 5, "6": 1, "7 to 12": 12}, "modes_that_carry_the_most_heat": [{"branch": 3, "at": "q = (0, 0, 1/3)", "equivalent_wavevectors": 2, "frequency_cm-1": 38, "speed_km_per_s": 6.3, "lifetime_ps": 34, "percent_of_heat": 4.1}, {"branch": 3, "at": "q = (1/19, 0, 0)", "equivalent_wavevectors": 6, "frequency_cm-1": 34, "speed_km_per_s": 6.3, "lifetime_ps": 12, "percent_of_heat": 3.3}, {"branch": 2, "at": "q = (0, 1/19, 1/3)", "equivalent_wavevectors": 6, "frequency_cm-1": 31, "speed_km_per_s": 3.8, "lifetime_ps": 32, "percent_of_heat": 3.1}, {"branch": 2, "at": "q = (1/19, 1/19, 0)", "equivalent_wavevectors": 6, "frequency_cm-1": 35, "speed_km_per_s": 3.7, "lifetime_ps": 36, "percent_of_heat": 2.8}, {"branch": 1, "at": "q = (1/19, 0, 1/3)", "equivalent_wavevectors": 6, "frequency_cm-1": 30, "speed_km_per_s": 3.6, "lifetime_ps": 26, "percent_of_heat": 2.3}, {"branch": 3, "at": "q = (0, 1/19, 1/3)", "equivalent_wavevectors": 6, "frequency_cm-1": 50, "speed_km_per_s": 6.0, "lifetime_ps": 6.1, "percent_of_heat": 1.5}, {"branch": 2, "at": "q = (1/19, 0, 1/3)", "equivalent_wavevectors": 6, "frequency_cm-1": 31, "speed_km_per_s": 3.7, "lifetime_ps": 14, "percent_of_heat": 1.3}, {"branch": 2, "at": "q = (1/19, 1/19, 2/3)", "equivalent_wavevectors": 12, "frequency_cm-1": 56, "speed_km_per_s": 3.4, "lifetime_ps": 11, "percent_of_heat": 1.2}], "heat_capacity_weighted_anharmonic_linewidth_percent_of_frequency": 6.0, "that_linewidth_without_four_phonon_scattering_percent": 3.4, "cubic_forces_at_classical_thermal_displacements_percent_of_harmonic": 27, "four_phonon_percent_of_heat_carrying_phonons_scattering": 19, "tunnelling_percent_of_conductivity": 12}, "structure": {"cell": {"a": 3.775, "c": 18.497}, "sites": [["Mg", "6c", 0, 0, 0.2469], ["Se", "3a", 0, 0, 0], ["S", "3b", 0, 0, 0.5]], "relaxed_in": "r²SCAN", "starting_structure": "a calculated one from the Alexandria database"}, "ground_state": {"method": "r²SCAN", "program": "dft", "energy_above_hull_meV_per_atom": 19, "magnetic_order": "none"}, "notes_on_the_results": {"notes": ["The conductivity would be 29% higher without four-phonon scattering, and 1% higher in the relaxation-time approximation.", "Our own correction for the longest sound waves, which phono3py's mesh samples poorly, gives 7% of the conductivity.", "Tunnelling isn't calculated again for the mean values without four-phonon scattering, with one isotope of each element and in grains, but is held at 0.32 W/(m K).", "By the fitted force constants, the lowest optical mode at Γ is 137 cm⁻¹, moving the atoms mostly perpendicular to c, with 49% of its kinetic energy on S and 44% on Se; and the lowest mode of the waves that double the cell, at q = (0, 0, 3/2), is 79 cm⁻¹, moving the atoms mostly perpendicular to c, with 83% of its kinetic energy on Se and 17% on Mg.", "At 600 K its phonons are strongly damped. Heat then also shifts their frequencies, which is left out, and can change the value by a third or more.", "A separate calculation of its harmonic spectrum, by frozen waves, found no imaginary mode at its own wavevectors."]}, "run_times": {"this_property": ["Drawing of randomly displaced supercells: 1 s on 4 vCPUs (Intel Xeon).", "r²SCAN single point, 14 runs: from 9 s (28 atoms, 20 k-points) to 20 s (32 atoms, 24 k-points) on 16 vCPUs (AMD EPYC), summing to 3.2 min.", "r²SCAN single point, 98 runs: from 12 s (28 atoms, 2×2×2 k-mesh) to 33 s (32 atoms, 12 k-points) on 4 vCPUs, summing to 31 min.", "r²SCAN DFPT permittivity and Born charges with their ground state (4 atoms, 108 k-points, further k-points of its own for the field's response): 17 s on 4 vCPUs (Intel Xeon).", "phono3py and FourPhonon, phonon Boltzmann transport with three-phonon scattering and randomly sampled four-phonon processes, after a fit of force constants to given forces (4 atoms, 3,249 three-phonon q-points): 2.3 min on 16 vCPUs (Intel Xeon).", "Together these used 3.6 vCPU-hours."]}}